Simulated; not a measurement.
{"formula": "Ta6RhIr", "space_group": "Pm-3", "property": "relaxed structure and formation energy", "method": {"name": "r²SCAN", "program": "our DFT code", "known_error": "On alloys and other crystals with few anions or none in our tests, it missed measured formation enthalpies by 0.05 eV per atom and volumes by 1.5% on average. Its competing phases and elements may have used one too. Put on one zero, their energies agreed within 0.13 meV per atom in nine of ten, but about one magnetic run in fifty ended in another state."}, "notes": ["A learned potential took the relaxation's first steps, and DFT finished it. No distortion of lower symmetry was looked for, except any that an order of spins or orbitals brings, so the crystal may be unstable against one.", "The values with spin–orbit coupling rest on a further run, with no atom moved. All the others leave it out. In our tests on six compounds, our DFT code and VASP differed by 0.01 eV per atom on average in the coupling's effect on the formation energy.", "The hull is built from a list of measured and predicted phases of these elements, in the same method. Most of those were relaxed by a learned potential and then loosely by DFT, which in a few left the potential's cell as it was.", "In our tests the cohesive energies of 22 transition metals missed by 0.4 eV per atom on average, and a compound carries its elements' errors in proportion.", "The states at the Fermi level are averaged over about 0.1 eV.", "The formation energy is relative to bcc Ta, fcc Rh and fcc Ir.", "Our list of phases has no other structure of this formula, so none was compared."], "values": {"formation_energy_eV_per_atom": -0.452, "energy_above_hull_meV_per_atom": 1, "cohesive_energy_eV_per_atom": 7.99, "band_gap_eV": 0.0, "states_at_fermi_level_per_eV_per_atom": 0.33, "unenhanced_sommerfeld_coefficient_mJ_per_K2_per_mol_of_atoms": 0.79, "density_g_per_cm3": 16.89, "volume_Å3_per_atom": 16.97, "magnetic_order": "none", "formation_energy_with_spin_orbit_eV_per_atom": -0.465, "band_gap_with_spin_orbit_eV": 0.0, "states_at_fermi_level_with_spin_orbit_per_eV_per_atom": 0.34, "dimensions_of_bonding": 3, "is_polar": false, "nearest_neighbours_Å": {"Ta–Ta": 2.57, "Ta–Ir": 2.87, "Ta–Rh": 2.87}, "neighbours": {"Ta": "10 Ta (2 at 2.57 and 8 at 3.15 Å), 2 Ir at 2.87 Å and 2 Rh at 2.87 Å", "Rh": "12 Ta at 2.87 Å [icosahedron]", "Ir": "12 Ta at 2.87 Å [icosahedron]"}, "lowest_mixture_of_other_formulas": [{"formula": "Ta3Ir", "space_group": "Pm-3n", "share_of_atoms": 0.5, "formation_energy_eV_per_atom": -0.542, "structure_is_by_analogy": true}, {"formula": "Ta3Rh", "space_group": "Pm-3n", "share_of_atoms": 0.5, "formation_energy_eV_per_atom": -0.364, "structure_is_by_analogy": true}], "energy_above_that_mixture_meV_per_atom": 1}, "structure": {"cell": {"a": 5.139}, "sites": [["Ta", "6f", 0.2503, 0, 0.5], ["Rh", "1a", 0, 0, 0], ["Ir", "1b", 0.5, 0.5, 0.5]], "relaxed_in": "r²SCAN", "before_relaxation": {"source": "a calculated one from the Open Quantum Materials Database", "space_group": "Pm-3", "cell": {"a": 5.165}, "sites": [["Ta", "6f", 0.2501, 0, 0.5], ["Rh", "1a", 0, 0, 0], ["Ir", "1b", 0.5, 0.5, 0.5]]}}, "notes_on_the_results": {"notes": ["The relaxed crystal is itself among the listed phases, one from OQMD.", "No lower state came from starting with parallel spins."]}, "run_times": {"relaxation_and_ground_state": ["The learned potential PET-MAD, first guess at the structure, which DFT may not use (8 atoms): 10 s on 4 vCPUs (Intel Xeon).", "Our DFT code, r²SCAN single point, 5 runs (8 atoms): from 7 s (250 k-points, light settings) to 10 s (250 k-points, spin-polarised, light settings) on 4 vCPUs (AMD EPYC), summing to 45 s.", "Our DFT code, r²SCAN relaxation (8 atoms, 250 k-points, 5 steps): 11 s on 4 vCPUs (AMD EPYC).", "Our DFT code, r²SCAN single point with band energies (8 atoms, 432 k-points, bands at 100 k-points): 16 s on 4 vCPUs (AMD EPYC).", "Our DFT code, r²SCAN single point with density of states (8 atoms, 128 k-points, 1,024-point k-mesh for the density of states): 8 s on 4 vCPUs (AMD EPYC).", "Our DFT code, r²SCAN+SOC single point with density of states (8 atoms, 128 k-points, 1,024-point k-mesh for the density of states): 13 s on 16 vCPUs (AMD EPYC).", "Together these used 9.5 vCPU-minutes."]}}